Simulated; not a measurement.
{"material": "amorphous Ti₀.₆Pr₀.₄O₁.₈ on GaN", "family": "amorphous insulators on GaN and silicon carbide", "design": {"channel": "GaN", "host": "Ti", "guest": "Pr", "share": 0.4, "nitrogen": 0}, "what": "one periodic stack of amorphous Ti₀.₆Pr₀.₄O₁.₈ and GaN(0001), with two interfaces", "formula": "Ga120Pr14Ti21H18N120O72", "method": "Quenched from the melt with the learned potential PET-MAD, and partly relaxed in r²SCAN (our DFT code) with the channel's inner planes held. The barriers use this stack's line-up, HSE06 edges for the channel, and dielectric-dependent PBE0 edges for the vibrating glass. The channel is two mirrored halves, whose backs are capped with hydrogen and face each other across a gap.", "check_against_measurements": {"summary": "Barriers for holes were compared with 18 photoemission values from three groups, mostly of simple oxides on GaN. A change of insulator within one group's values was 0.63 eV off, against 1.03 eV for predicting no change, but among the metal oxides alone it was hardly better than predicting no change. Barriers for electrons failed the same check (1.6 eV off, no better than no change), and oxynitrides, the interface's own dipole and the other properties are unchecked.", "properties": {"barrier for holes": {"bar": "missed, with an error in a change of 0.63 eV, where 0.5 was allowed and predicting no change gives 1.03", "least_change_taken_as_resolved": "0.65 eV"}}, "failed": {"barrier for electrons": "an error in a change of 1.63 eV, against a bar of 0.50 and 1.60 for predicting no change"}}, "known_limit": "Against 12 measured cases on GaN and SiC, ten of this method's conduction edges were within about 0.8 eV, as often high as low. MgO's was about 3 eV too low, and that of an oxide of Al and Ti 1.5 eV too high. So a change in the barrier for electrons between insulators was no better than predicting none. Where our DFT code holds a lanthanide's 4f shell in the core, it uses pslibrary's PAW files with an added f projector. That projector was set by agreement with VASP, so a repeat in VASP isn't wholly independent.", "caveats": ["The learned potential treated Pr as La. DFT has Pr with its 4f shell in the core, so the edges leave out any 4f levels.", "By our own rule, a cell is partly crystallised if its cations' strongest Bragg peak is over half a perfect crystal's. Glassy ones have 0.15 to 0.4 of it, and some lie between.", "The hybrid's gaps of these glasses can miss those of real films by about 2 eV either way. Silica's is 9.9 eV against a measured 8.9 (Afanas'ev and Stesmans, 2000), and MgO's barriers on GaN are 2.3 eV for holes and 0.1 for electrons, against a measured 1.2 and 2.8 (Supardan and colleagues, 2019)."], "against_photoemission": "This very pair wasn't compared. In the check's TiO₂ on GaN, the insulator's conduction edge over the channel's valence edge is 0.53 eV above one group's measured value, and the barrier for holes is 0.34 eV above one group's measured value. This design may miss by another amount.", "quench_ps": 13.8, "partly_crystallised": false, "strongest_bragg_peak_of_the_cations": 0.21, "barriers_ev": {"electrons": 1.11, "holes": 0.877}, "r2scan_gap_at_one_k_point_ev": 2.327, "largest_force_left_ev_angstrom": 0.061, "structure_from_learned_potential": {"lattice_angstrom": [[9.567, 5.524, 0.0], [-9.567, 5.524, 0.0], [0.0, 0.0, 44.643]], "sites_fractional": [["Ga", 0.0016, 0.5, 0.627], ["Ga", 0.171, 0.8338, 0.6285], ["Ga", 0.9994, 0.997, 0.6297], ["Ga", 0.1635, 0.3282, 0.6275], ["Ga", 0.33, 0.659, 0.6292], ["Ga", 0.3351, 0.1656, 0.6301], ["Ga", 0.5019, 0.4976, 0.629], ["Ga", 0.6659, 0.8317, 0.6274], ["Ga", 0.5044, 0.9991, 0.6288], ["Ga", 0.6696, 0.3319, 0.6284], ["Ga", 0.8326, 0.6619, 0.629], ["Ga", 0.8364, 0.1683, 0.6233], ["N", 0.1684, 0.6668, 0.6135], ["N", 0.3375, 0.0009, 0.615], ["N", 0.1674, 0.1617, 0.6145], ["N", 0.3334, 0.4948, 0.6146], ["N", 0.4964, 0.8282, 0.6149], ["N", 0.5019, 0.3311, 0.6151], ["N", 0.6682, 0.6648, 0.614], ["N", 0.8339, 0.9973, 0.6135], ["N", 0.6668, 0.1659, 0.6128], ["N", 0.8337, 0.4985, 0.6136], ["N", 0.0004, 0.8307, 0.6159], ["N", 0.0038, 0.3369, 0.6122], ["Ga", 0.1673, 0.6669, 0.5702], ["Ga", 0.3342, 0.0006, 0.5708], ["Ga", 0.167, 0.1657, 0.5706], ["Ga", 0.3336, 0.4996, 0.5706], ["Ga", 0.4991, 0.8326, 0.5706], ["Ga", 0.5001, 0.3329, 0.5708], ["Ga", 0.6668, 0.666, 0.5704], ["Ga", 0.8336, 0.9988, 0.5698], ["Ga", 0.6658, 0.1667, 0.5696], ["Ga", 0.8332, 0.4998, 0.5701], ["Ga", 0.9999, 0.8329, 0.571], ["Ga", 0.0014, 0.3348, 0.5691], ["N", 0.0, 0.5, 0.556], ["N", 0.1667, 0.8333, 0.556], ["N", 0.0, 0.0, 0.556], ["N", 0.1667, 0.3333, 0.556], ["N", 0.3333, 0.6667, 0.556], ["N", 0.3333, 0.1667, 0.556], ["N", 0.5, 0.5, 0.556], ["N", 0.6667, 0.8333, 0.556], ["N", 0.5, 0.0, 0.556], ["N", 0.6667, 0.3333, 0.556], ["N", 0.8333, 0.6667, 0.556], ["N", 0.8333, 0.1667, 0.556], ["Ga", 0.0, 0.5, 0.5121], ["Ga", 0.1667, 0.8333, 0.5121], ["Ga", 0.0, 0.0, 0.5121], ["Ga", 0.1667, 0.3333, 0.5121], ["Ga", 0.3333, 0.6667, 0.5121], ["Ga", 0.3333, 0.1667, 0.5121], ["Ga", 0.5, 0.5, 0.5121], ["Ga", 0.6667, 0.8333, 0.5121], ["Ga", 0.5, 0.0, 0.5121], ["Ga", 0.6667, 0.3333, 0.5121], ["Ga", 0.8333, 0.6667, 0.5121], ["Ga", 0.8333, 0.1667, 0.5121], ["N", 0.1667, 0.6667, 0.4978], ["N", 0.3333, 1.0, 0.4978], ["N", 0.1667, 0.1667, 0.4978], ["N", 0.3333, 0.5, 0.4978], ["N", 0.5, 0.8333, 0.4978], ["N", 0.5, 0.3333, 0.4978], ["N", 0.6667, 0.6667, 0.4978], ["N", 0.8333, 1.0, 0.4978], ["N", 0.6667, 0.1667, 0.4978], ["N", 0.8333, 0.5, 0.4978], ["N", 0.0, 0.8333, 0.4978], ["N", 1.0, 0.3333, 0.4978], ["Ga", 0.1667, 0.6667, 0.454], ["Ga", 0.3333, 1.0, 0.454], ["Ga", 0.1667, 0.1667, 0.454], ["Ga", 0.3333, 0.5, 0.454], ["Ga", 0.5, 0.8333, 0.454], ["Ga", 0.5, 0.3333, 0.454], ["Ga", 0.6667, 0.6667, 0.454], ["Ga", 0.8333, 1.0, 0.454], ["Ga", 0.6667, 0.1667, 0.454], ["Ga", 0.8333, 0.5, 0.454], ["Ga", 0.0, 0.8333, 0.454], ["Ga", 1.0, 0.3333, 0.454], ["N", 0.0, 0.5, 0.4396], ["N", 0.1667, 0.8333, 0.4396], ["N", 0.0, 0.0, 0.4396], ["N", 0.1667, 0.3333, 0.4396], ["N", 0.3333, 0.6667, 0.4396], ["N", 0.3333, 0.1667, 0.4396], ["N", 0.5, 0.5, 0.4396], ["N", 0.6667, 0.8333, 0.4396], ["N", 0.5, 0.0, 0.4396], ["N", 0.6667, 0.3333, 0.4396], ["N", 0.8333, 0.6667, 0.4396], ["N", 0.8333, 0.1667, 0.4396], ["Ga", 0.0, 0.5, 0.3958], ["Ga", 0.1667, 0.8333, 0.3958], ["Ga", 0.0, 0.0, 0.3958], ["Ga", 0.1667, 0.3333, 0.3958], ["Ga", 0.3333, 0.6667, 0.3958], ["Ga", 0.3333, 0.1667, 0.3958], ["Ga", 0.5, 0.5, 0.3958], ["Ga", 0.6667, 0.8333, 0.3958], ["Ga", 0.5, 0.0, 0.3958], ["Ga", 0.6667, 0.3333, 0.3958], ["Ga", 0.8333, 0.6667, 0.3958], ["Ga", 0.8333, 0.1667, 0.3958], ["N", 0.1667, 0.6667, 0.3814], ["N", 0.3333, 1.0, 0.3814], ["N", 0.1667, 0.1667, 0.3814], ["N", 0.3333, 0.5, 0.3814], ["N", 0.5, 0.8333, 0.3814], ["N", 0.5, 0.3333, 0.3814], ["N", 0.6667, 0.6667, 0.3814], ["N", 0.8333, 1.0, 0.3814], ["N", 0.6667, 0.1667, 0.3814], ["N", 0.8333, 0.5, 0.3814], ["N", 0.0, 0.8333, 0.3814], ["N", 1.0, 0.3333, 0.3814], ["H", 0.3333, 1.0, 0.3586], ["H", 0.1667, 0.1667, 0.3586], ["H", 0.3333, 0.5, 0.3586], ["H", 0.5, 0.8333, 0.3586], ["H", 0.6667, 0.6667, 0.3586], ["H", 0.6667, 0.1667, 0.3586], ["H", 0.8333, 0.5, 0.3586], ["H", 0.0, 0.8333, 0.3586], ["H", 1.0, 0.3333, 0.3586], ["Ga", 0.0008, 0.5007, 0.0011], ["Ga", 0.1685, 0.8334, 1.0], ["Ga", 0.9943, 0.9927, 0.0034], ["Ga", 0.1644, 0.3349, 0.002], ["Ga", 0.3293, 0.6664, 0.0015], ["Ga", 0.3329, 0.1651, 0.9994], ["Ga", 0.4959, 0.5011, 0.9987], ["Ga", 0.6671, 0.8305, 0.9988], ["Ga", 0.5003, 0.0021, 0.9994], ["Ga", 0.6674, 0.3368, 0.9993], ["Ga", 0.8362, 0.6635, 0.0035], ["Ga", 0.8287, 0.1667, 0.9995], ["N", 0.1645, 0.6669, 0.0155], ["N", 0.3336, 0.0005, 0.0145], ["N", 0.1645, 0.1652, 0.0136], ["N", 0.3325, 0.5005, 0.0152], ["N", 0.5011, 0.8337, 0.0128], ["N", 0.4981, 0.3349, 0.0128], ["N", 0.6651, 0.6631, 0.0141], ["N", 0.829, 0.9996, 0.0144], ["N", 0.6641, 0.1691, 0.0144], ["N", 0.8333, 0.4963, 0.0157], ["N", 0.0031, 0.8312, 0.0162], ["N", 0.9963, 0.3318, 0.0144], ["Ga", 0.1662, 0.6669, 0.0587], ["Ga", 0.3336, 0.0001, 0.058], ["Ga", 0.1672, 0.1667, 0.0581], ["Ga", 0.3339, 0.5003, 0.0586], ["Ga", 0.5007, 0.834, 0.0576], ["Ga", 0.5001, 0.3338, 0.0574], ["Ga", 0.6657, 0.666, 0.0581], ["Ga", 0.8319, 0.0, 0.0582], ["Ga", 0.6663, 0.1672, 0.0579], ["Ga", 0.8332, 0.4987, 0.0589], ["Ga", 0.0013, 0.8328, 0.0593], ["Ga", 0.999, 0.333, 0.0583], ["N", 0.0, 0.5, 0.0725], ["N", 0.1667, 0.8333, 0.0725], ["N", 0.0, 0.0, 0.0725], ["N", 0.1667, 0.3333, 0.0725], ["N", 0.3333, 0.6667, 0.0725], ["N", 0.3333, 0.1667, 0.0725], ["N", 0.5, 0.5, 0.0725], ["N", 0.6667, 0.8333, 0.0725], ["N", 0.5, 0.0, 0.0725], ["N", 0.6667, 0.3333, 0.0725], ["N", 0.8333, 0.6667, 0.0725], ["N", 0.8333, 0.1667, 0.0725], ["Ga", 0.0, 0.5, 0.1164], ["Ga", 0.1667, 0.8333, 0.1164], ["Ga", 0.0, 0.0, 0.1164], ["Ga", 0.1667, 0.3333, 0.1164], ["Ga", 0.3333, 0.6667, 0.1164], ["Ga", 0.3333, 0.1667, 0.1164], ["Ga", 0.5, 0.5, 0.1164], ["Ga", 0.6667, 0.8333, 0.1164], ["Ga", 0.5, 0.0, 0.1164], ["Ga", 0.6667, 0.3333, 0.1164], ["Ga", 0.8333, 0.6667, 0.1164], ["Ga", 0.8333, 0.1667, 0.1164], ["N", 0.1667, 0.6667, 0.1307], ["N", 0.3333, 1.0, 0.1307], ["N", 0.1667, 0.1667, 0.1307], ["N", 0.3333, 0.5, 0.1307], ["N", 0.5, 0.8333, 0.1307], ["N", 0.5, 0.3333, 0.1307], ["N", 0.6667, 0.6667, 0.1307], ["N", 0.8333, 1.0, 0.1307], ["N", 0.6667, 0.1667, 0.1307], ["N", 0.8333, 0.5, 0.1307], ["N", 0.0, 0.8333, 0.1307], ["N", 1.0, 0.3333, 0.1307], ["Ga", 0.1667, 0.6667, 0.1745], ["Ga", 0.3333, 1.0, 0.1745], ["Ga", 0.1667, 0.1667, 0.1745], ["Ga", 0.3333, 0.5, 0.1745], ["Ga", 0.5, 0.8333, 0.1745], ["Ga", 0.5, 0.3333, 0.1745], ["Ga", 0.6667, 0.6667, 0.1745], ["Ga", 0.8333, 1.0, 0.1745], ["Ga", 0.6667, 0.1667, 0.1745], ["Ga", 0.8333, 0.5, 0.1745], ["Ga", 0.0, 0.8333, 0.1745], ["Ga", 1.0, 0.3333, 0.1745], ["N", 0.0, 0.5, 0.1889], ["N", 0.1667, 0.8333, 0.1889], ["N", 0.0, 0.0, 0.1889], ["N", 0.1667, 0.3333, 0.1889], ["N", 0.3333, 0.6667, 0.1889], ["N", 0.3333, 0.1667, 0.1889], ["N", 0.5, 0.5, 0.1889], ["N", 0.6667, 0.8333, 0.1889], ["N", 0.5, 0.0, 0.1889], ["N", 0.6667, 0.3333, 0.1889], ["N", 0.8333, 0.6667, 0.1889], ["N", 0.8333, 0.1667, 0.1889], ["Ga", 0.0, 0.5, 0.2327], ["Ga", 0.1667, 0.8333, 0.2327], ["Ga", 0.0, 0.0, 0.2327], ["Ga", 0.1667, 0.3333, 0.2327], ["Ga", 0.3333, 0.6667, 0.2327], ["Ga", 0.3333, 0.1667, 0.2327], ["Ga", 0.5, 0.5, 0.2327], ["Ga", 0.6667, 0.8333, 0.2327], ["Ga", 0.5, 0.0, 0.2327], ["Ga", 0.6667, 0.3333, 0.2327], ["Ga", 0.8333, 0.6667, 0.2327], ["Ga", 0.8333, 0.1667, 0.2327], ["N", 0.1667, 0.6667, 0.247], ["N", 0.3333, 1.0, 0.247], ["N", 0.1667, 0.1667, 0.247], ["N", 0.3333, 0.5, 0.247], ["N", 0.5, 0.8333, 0.247], ["N", 0.5, 0.3333, 0.247], ["N", 0.6667, 0.6667, 0.247], ["N", 0.8333, 1.0, 0.247], ["N", 0.6667, 0.1667, 0.247], ["N", 0.8333, 0.5, 0.247], ["N", 0.0, 0.8333, 0.247], ["N", 1.0, 0.3333, 0.247], ["H", 0.3333, 1.0, 0.2699], ["H", 0.1667, 0.1667, 0.2699], ["H", 0.3333, 0.5, 0.2699], ["H", 0.5, 0.8333, 0.2699], ["H", 0.6667, 0.6667, 0.2699], ["H", 0.6667, 0.1667, 0.2699], ["H", 0.8333, 0.5, 0.2699], ["H", 0.0, 0.8333, 0.2699], ["H", 1.0, 0.3333, 0.2699], ["O", 0.0175, 0.6451, 0.9113], ["O", 0.2872, 0.7442, 0.7229], ["O", 0.1606, 0.3455, 0.9602], ["O", 0.3613, 0.4192, 0.7649], ["O", 0.196, 0.8343, 0.6699], ["O", 0.2675, 0.6593, 0.7865], ["O", 0.8634, 0.6642, 0.9624], ["Ti", 0.7136, 0.6688, 0.8796], ["Pr", 0.8295, 0.9106, 0.803], ["O", 0.5074, 0.5069, 0.6703], ["Ti", 0.8297, 0.7957, 0.942], ["Ti", 0.8422, 0.4977, 0.6919], ["Ti", 0.4724, 0.773, 0.8048], ["O", 0.2058, 0.8387, 0.9588], ["O", 0.9079, 0.888, 0.906], ["O", 0.7826, 0.0906, 0.7877], ["O", 0.1707, 0.4753, 0.7442], ["O", 0.7699, 0.7664, 0.7216], ["O", 0.0732, 0.202, 0.7227], ["O", 0.8056, 0.6301, 0.6713], ["O", 0.8396, 0.7152, 0.7804], ["Pr", 0.3065, 0.4278, 0.7039], ["O", 0.2372, 0.0271, 0.7304], ["Ti", 0.2524, 0.4787, 0.782], ["O", 0.3259, 0.1533, 0.9576], ["O", 0.971, 0.9494, 0.9631], ["O", 0.3171, 0.2868, 0.8315], ["Ti", 0.1875, 0.6878, 0.9324], ["Ti", 0.1782, 0.6845, 0.6886], ["O", 0.4669, 0.9128, 0.7815], ["Pr", 0.5362, 0.8659, 0.7318], ["O", 0.2902, 0.3583, 0.9091], ["O", 0.1143, 0.321, 0.7982], ["O", 0.8015, 0.1624, 0.9587], ["O", 0.0025, 0.52, 0.959], ["O", 0.1318, 0.297, 0.6682], ["O", 0.6614, 0.0182, 0.9061], ["Ti", 0.8225, 0.0151, 0.8791], ["Ti", 0.8314, 0.3132, 0.8692], ["Pr", 0.6145, 0.1134, 0.8123], ["Pr", 0.6163, 0.5799, 0.7588], ["O", 0.9874, 1.0, 0.6717], ["O", 0.0176, 0.6299, 0.7182], ["O", 0.1366, 0.7879, 0.7701], ["O", 0.6877, 0.8047, 0.9581], ["O", 0.0993, 0.7695, 0.8296], ["O", 0.3946, 0.5677, 0.8187], ["O", 0.9439, 0.0208, 0.8499], ["Ti", 0.3833, 0.1216, 0.7072], ["O", 0.3662, 0.8255, 0.836], ["O", 0.4999, 0.1488, 0.9123], ["Pr", 0.2596, 0.1662, 0.7769], ["O", 0.4597, 0.4975, 0.9565], ["O", 0.5503, 0.1157, 0.7207], ["O", 0.723, 0.4927, 0.7241], ["Ti", 0.3403, 0.0173, 0.932], ["O", 0.6124, 0.8675, 0.831], ["Pr", 0.8706, 0.5626, 0.8111], ["Ti", 0.2548, 0.8478, 0.8053], ["O", 0.5529, 0.0221, 0.6692], ["O", 0.5913, 0.7674, 0.7753], ["O", 0.7903, 0.344, 0.9096], ["O", 0.6771, 0.2952, 0.7749], ["Ti", 0.6559, 0.6775, 0.6892], ["O", 0.2948, 0.6408, 0.961], ["O", 0.2721, 0.5995, 0.9082], ["Ti", 0.7074, 0.1568, 0.6889], ["O", 0.3441, 0.1687, 0.6716], ["O", 0.96, 0.1689, 0.8971], ["O", 0.031, 0.0153, 0.7742], ["O", 0.8568, 0.1889, 0.6644], ["O", 0.2175, 0.0368, 0.9063], ["Ti", 0.8608, 0.5115, 0.9362], ["O", 0.2867, 0.6206, 0.6699], ["O", 0.8422, 0.7016, 0.8524], ["O", 0.459, 0.283, 0.7307], ["Pr", 0.9959, 0.8452, 0.7363], ["O", 0.329, 0.0335, 0.8069], ["Ti", 0.9784, 0.1426, 0.6882], ["Pr", 0.5115, 0.3637, 0.9187], ["O", 0.6626, 0.8168, 0.6687], ["O", 0.0068, 0.4153, 0.8575], ["Pr", 0.1006, 0.1352, 0.9312], ["O", 0.2949, 0.847, 0.9075], ["Pr", 0.9309, 0.2577, 0.7558], ["Ti", 0.6668, 0.1415, 0.9327], ["O", 0.506, 0.0267, 0.9581], ["O", 0.6879, 0.3711, 0.9579], ["Pr", 0.0758, 0.838, 0.8766], ["O", 0.8117, 0.3254, 0.7176], ["O", 0.9782, 0.4942, 0.7744], ["O", 0.5442, 0.5086, 0.8708], ["O", 0.7055, 0.3324, 0.6698], ["Pr", 0.459, 0.806, 0.8806], ["Ti", 0.1268, 0.6291, 0.7537], ["Ti", 0.6461, 0.3047, 0.737], ["O", 0.733, 0.3474, 0.8427], ["Pr", 0.1102, 0.2811, 0.8516], ["O", 0.6712, 0.8062, 0.8834], ["Ti", 0.3006, 0.4853, 0.938], ["Ti", 0.4687, 0.4566, 0.8319], ["O", 0.7759, 0.1328, 0.8552], ["O", 0.0006, 0.5278, 0.6684], ["O", 0.6043, 0.4805, 0.8078], ["O", 0.7812, 0.0726, 0.7138], ["O", 0.5062, 0.6401, 0.7176], ["O", 0.738, 0.5968, 0.915]]}, "structure_after_r2scan": {"lattice_angstrom": [[9.567, 5.524, 0.0], [-9.567, 5.524, 0.0], [0.0, 0.0, 44.643]], "sites_fractional": [["Ga", 0.0011, 0.5026, 0.6277], ["Ga", 0.1711, 0.8362, 0.6281], ["Ga", 0.0009, 0.9997, 0.6294], ["Ga", 0.1679, 0.3327, 0.6261], ["Ga", 0.3294, 0.6613, 0.6297], ["Ga", 0.3353, 0.168, 0.6298], ["Ga", 0.5022, 0.5012, 0.6299], ["Ga", 0.6671, 0.8342, 0.6272], ["Ga", 0.505, 0.0014, 0.6296], ["Ga", 0.6703, 0.3346, 0.6289], ["Ga", 0.8318, 0.6639, 0.6289], ["Ga", 0.836, 0.17, 0.6254], ["N", 0.1682, 0.6683, 0.6136], ["N", 0.3386, 0.0031, 0.6149], ["N", 0.1681, 0.1642, 0.6139], ["N", 0.3356, 0.4997, 0.6142], ["N", 0.4967, 0.8304, 0.6151], ["N", 0.5028, 0.3346, 0.6153], ["N", 0.6681, 0.6668, 0.6138], ["N", 0.8354, 0.0012, 0.6137], ["N", 0.6682, 0.1682, 0.6134], ["N", 0.8341, 0.5008, 0.6135], ["N", 0.0003, 0.8326, 0.6156], ["N", 0.0031, 0.3379, 0.613], ["Ga", 0.1672, 0.6669, 0.5704], ["Ga", 0.3346, 0.0009, 0.5709], ["Ga", 0.1671, 0.1658, 0.5704], ["Ga", 0.3344, 0.5007, 0.5705], ["Ga", 0.4989, 0.8328, 0.571], ["Ga", 0.5004, 0.3337, 0.5712], ["Ga", 0.6667, 0.6661, 0.5705], ["Ga", 0.8339, 0.9998, 0.5701], ["Ga", 0.6662, 0.167, 0.5701], ["Ga", 0.8332, 0.5001, 0.5703], ["Ga", 0.9997, 0.833, 0.571], ["Ga", 0.0007, 0.3347, 0.5697], ["N", 0.0, 0.5, 0.556], ["N", 0.1667, 0.8333, 0.556], ["N", 0.0, 0.0, 0.556], ["N", 0.1667, 0.3333, 0.556], ["N", 0.3333, 0.6667, 0.556], ["N", 0.3333, 0.1667, 0.556], ["N", 0.5, 0.5, 0.556], ["N", 0.6667, 0.8333, 0.556], ["N", 0.5, 0.0, 0.556], ["N", 0.6667, 0.3333, 0.556], ["N", 0.8333, 0.6667, 0.556], ["N", 0.8333, 0.1667, 0.556], ["Ga", 0.0, 0.5, 0.5121], ["Ga", 0.1667, 0.8333, 0.5121], ["Ga", 0.0, 0.0, 0.5121], ["Ga", 0.1667, 0.3333, 0.5121], ["Ga", 0.3333, 0.6667, 0.5121], ["Ga", 0.3333, 0.1667, 0.5121], ["Ga", 0.5, 0.5, 0.5121], ["Ga", 0.6667, 0.8333, 0.5121], ["Ga", 0.5, 0.0, 0.5121], ["Ga", 0.6667, 0.3333, 0.5121], ["Ga", 0.8333, 0.6667, 0.5121], ["Ga", 0.8333, 0.1667, 0.5121], ["N", 0.1667, 0.6667, 0.4978], ["N", 0.3333, 1.0, 0.4978], ["N", 0.1667, 0.1667, 0.4978], ["N", 0.3333, 0.5, 0.4978], ["N", 0.5, 0.8333, 0.4978], ["N", 0.5, 0.3333, 0.4978], ["N", 0.6667, 0.6667, 0.4978], ["N", 0.8333, 1.0, 0.4978], ["N", 0.6667, 0.1667, 0.4978], ["N", 0.8333, 0.5, 0.4978], ["N", 0.0, 0.8333, 0.4978], ["N", 1.0, 0.3333, 0.4978], ["Ga", 0.1667, 0.6667, 0.454], ["Ga", 0.3333, 1.0, 0.454], ["Ga", 0.1667, 0.1667, 0.454], ["Ga", 0.3333, 0.5, 0.454], ["Ga", 0.5, 0.8333, 0.454], ["Ga", 0.5, 0.3333, 0.454], ["Ga", 0.6667, 0.6667, 0.454], ["Ga", 0.8333, 1.0, 0.454], ["Ga", 0.6667, 0.1667, 0.454], ["Ga", 0.8333, 0.5, 0.454], ["Ga", 0.0, 0.8333, 0.454], ["Ga", 1.0, 0.3333, 0.454], ["N", 0.0, 0.5, 0.4396], ["N", 0.1667, 0.8333, 0.4396], ["N", 0.0, 0.0, 0.4396], ["N", 0.1667, 0.3333, 0.4396], ["N", 0.3333, 0.6667, 0.4396], ["N", 0.3333, 0.1667, 0.4396], ["N", 0.5, 0.5, 0.4396], ["N", 0.6667, 0.8333, 0.4396], ["N", 0.5, 0.0, 0.4396], ["N", 0.6667, 0.3333, 0.4396], ["N", 0.8333, 0.6667, 0.4396], ["N", 0.8333, 0.1667, 0.4396], ["Ga", 0.0, 0.5, 0.3958], ["Ga", 0.1667, 0.8333, 0.3958], ["Ga", 0.0, 0.0, 0.3958], ["Ga", 0.1667, 0.3333, 0.3958], ["Ga", 0.3333, 0.6667, 0.3958], ["Ga", 0.3333, 0.1667, 0.3958], ["Ga", 0.5, 0.5, 0.3958], ["Ga", 0.6667, 0.8333, 0.3958], ["Ga", 0.5, 0.0, 0.3958], ["Ga", 0.6667, 0.3333, 0.3958], ["Ga", 0.8333, 0.6667, 0.3958], ["Ga", 0.8333, 0.1667, 0.3958], ["N", 0.1667, 0.6667, 0.3814], ["N", 0.3333, 1.0, 0.3814], ["N", 0.1667, 0.1667, 0.3814], ["N", 0.3333, 0.5, 0.3814], ["N", 0.5, 0.8333, 0.3814], ["N", 0.5, 0.3333, 0.3814], ["N", 0.6667, 0.6667, 0.3814], ["N", 0.8333, 1.0, 0.3814], ["N", 0.6667, 0.1667, 0.3814], ["N", 0.8333, 0.5, 0.3814], ["N", 0.0, 0.8333, 0.3814], ["N", 1.0, 0.3333, 0.3814], ["H", 0.3333, 1.0, 0.3586], ["H", 0.1667, 0.1667, 0.3586], ["H", 0.3333, 0.5, 0.3586], ["H", 0.5, 0.8333, 0.3586], ["H", 0.6667, 0.6667, 0.3586], ["H", 0.6667, 0.1667, 0.3586], ["H", 0.8333, 0.5, 0.3586], ["H", 0.0, 0.8333, 0.3586], ["H", 1.0, 0.3333, 0.3586], ["Ga", 0.0007, 0.5011, 0.0005], ["Ga", 0.1682, 0.8334, 0.9995], ["Ga", 0.996, 0.9951, 0.0031], ["Ga", 0.1635, 0.3341, 0.0013], ["Ga", 0.3289, 0.6657, 0.0015], ["Ga", 0.3313, 0.1646, 0.9987], ["Ga", 0.4952, 0.5005, 0.9984], ["Ga", 0.668, 0.8305, 0.9981], ["Ga", 0.4997, 0.0029, 0.9988], ["Ga", 0.667, 0.3365, 0.999], ["Ga", 0.8361, 0.663, 0.0043], ["Ga", 0.8275, 0.1666, 0.9987], ["N", 0.1644, 0.6673, 0.0155], ["N", 0.3333, 0.0008, 0.0142], ["N", 0.1651, 0.1662, 0.0139], ["N", 0.3318, 0.4996, 0.015], ["N", 0.5015, 0.8342, 0.0123], ["N", 0.4974, 0.3342, 0.0126], ["N", 0.6646, 0.6627, 0.0141], ["N", 0.8293, 0.0002, 0.014], ["N", 0.6636, 0.1689, 0.0142], ["N", 0.8332, 0.4955, 0.0158], ["N", 0.0034, 0.8326, 0.0161], ["N", 0.9958, 0.3316, 0.014], ["Ga", 0.166, 0.667, 0.0585], ["Ga", 0.3335, 0.0002, 0.0577], ["Ga", 0.1673, 0.167, 0.058], ["Ga", 0.3336, 0.5, 0.0584], ["Ga", 0.5008, 0.8342, 0.0572], ["Ga", 0.4999, 0.3336, 0.0571], ["Ga", 0.6654, 0.666, 0.058], ["Ga", 0.8319, 0.0002, 0.0579], ["Ga", 0.6662, 0.1672, 0.0577], ["Ga", 0.8332, 0.4983, 0.0588], ["Ga", 0.0016, 0.8334, 0.0591], ["Ga", 0.9988, 0.3329, 0.0579], ["N", 0.0, 0.5, 0.0725], ["N", 0.1667, 0.8333, 0.0725], ["N", 0.0, 0.0, 0.0725], ["N", 0.1667, 0.3333, 0.0725], ["N", 0.3333, 0.6667, 0.0725], ["N", 0.3333, 0.1667, 0.0725], ["N", 0.5, 0.5, 0.0725], ["N", 0.6667, 0.8333, 0.0725], ["N", 0.5, 0.0, 0.0725], ["N", 0.6667, 0.3333, 0.0725], ["N", 0.8333, 0.6667, 0.0725], ["N", 0.8333, 0.1667, 0.0725], ["Ga", 0.0, 0.5, 0.1164], ["Ga", 0.1667, 0.8333, 0.1164], ["Ga", 0.0, 0.0, 0.1164], ["Ga", 0.1667, 0.3333, 0.1164], ["Ga", 0.3333, 0.6667, 0.1164], ["Ga", 0.3333, 0.1667, 0.1164], ["Ga", 0.5, 0.5, 0.1164], ["Ga", 0.6667, 0.8333, 0.1164], ["Ga", 0.5, 0.0, 0.1164], ["Ga", 0.6667, 0.3333, 0.1164], ["Ga", 0.8333, 0.6667, 0.1164], ["Ga", 0.8333, 0.1667, 0.1164], ["N", 0.1667, 0.6667, 0.1307], ["N", 0.3333, 1.0, 0.1307], ["N", 0.1667, 0.1667, 0.1307], ["N", 0.3333, 0.5, 0.1307], ["N", 0.5, 0.8333, 0.1307], ["N", 0.5, 0.3333, 0.1307], ["N", 0.6667, 0.6667, 0.1307], ["N", 0.8333, 1.0, 0.1307], ["N", 0.6667, 0.1667, 0.1307], ["N", 0.8333, 0.5, 0.1307], ["N", 0.0, 0.8333, 0.1307], ["N", 1.0, 0.3333, 0.1307], ["Ga", 0.1667, 0.6667, 0.1745], ["Ga", 0.3333, 1.0, 0.1745], ["Ga", 0.1667, 0.1667, 0.1745], ["Ga", 0.3333, 0.5, 0.1745], ["Ga", 0.5, 0.8333, 0.1745], ["Ga", 0.5, 0.3333, 0.1745], ["Ga", 0.6667, 0.6667, 0.1745], ["Ga", 0.8333, 1.0, 0.1745], ["Ga", 0.6667, 0.1667, 0.1745], ["Ga", 0.8333, 0.5, 0.1745], ["Ga", 0.0, 0.8333, 0.1745], ["Ga", 1.0, 0.3333, 0.1745], ["N", 0.0, 0.5, 0.1889], ["N", 0.1667, 0.8333, 0.1889], ["N", 0.0, 0.0, 0.1889], ["N", 0.1667, 0.3333, 0.1889], ["N", 0.3333, 0.6667, 0.1889], ["N", 0.3333, 0.1667, 0.1889], ["N", 0.5, 0.5, 0.1889], ["N", 0.6667, 0.8333, 0.1889], ["N", 0.5, 0.0, 0.1889], ["N", 0.6667, 0.3333, 0.1889], ["N", 0.8333, 0.6667, 0.1889], ["N", 0.8333, 0.1667, 0.1889], ["Ga", 0.0, 0.5, 0.2327], ["Ga", 0.1667, 0.8333, 0.2327], ["Ga", 0.0, 0.0, 0.2327], ["Ga", 0.1667, 0.3333, 0.2327], ["Ga", 0.3333, 0.6667, 0.2327], ["Ga", 0.3333, 0.1667, 0.2327], ["Ga", 0.5, 0.5, 0.2327], ["Ga", 0.6667, 0.8333, 0.2327], ["Ga", 0.5, 0.0, 0.2327], ["Ga", 0.6667, 0.3333, 0.2327], ["Ga", 0.8333, 0.6667, 0.2327], ["Ga", 0.8333, 0.1667, 0.2327], ["N", 0.1667, 0.6667, 0.247], ["N", 0.3333, 1.0, 0.247], ["N", 0.1667, 0.1667, 0.247], ["N", 0.3333, 0.5, 0.247], ["N", 0.5, 0.8333, 0.247], ["N", 0.5, 0.3333, 0.247], ["N", 0.6667, 0.6667, 0.247], ["N", 0.8333, 1.0, 0.247], ["N", 0.6667, 0.1667, 0.247], ["N", 0.8333, 0.5, 0.247], ["N", 0.0, 0.8333, 0.247], ["N", 1.0, 0.3333, 0.247], ["H", 0.3333, 1.0, 0.2699], ["H", 0.1667, 0.1667, 0.2699], ["H", 0.3333, 0.5, 0.2699], ["H", 0.5, 0.8333, 0.2699], ["H", 0.6667, 0.6667, 0.2699], ["H", 0.6667, 0.1667, 0.2699], ["H", 0.8333, 0.5, 0.2699], ["H", 0.0, 0.8333, 0.2699], ["H", 1.0, 0.3333, 0.2699], ["O", 0.0193, 0.6377, 0.9111], ["O", 0.2802, 0.7516, 0.723], ["O", 0.1591, 0.3377, 0.9596], ["O", 0.3653, 0.4424, 0.7669], ["O", 0.1916, 0.8372, 0.6693], ["O", 0.2649, 0.6746, 0.7872], ["O", 0.8705, 0.6654, 0.9637], ["Ti", 0.7332, 0.6908, 0.8827], ["Pr", 0.8206, 0.932, 0.802], ["O", 0.5041, 0.5184, 0.6708], ["Ti", 0.8411, 0.7966, 0.9438], ["Ti", 0.8398, 0.5054, 0.6928], ["Ti", 0.4674, 0.7917, 0.8065], ["O", 0.2052, 0.8385, 0.9586], ["O", 0.9112, 0.8588, 0.9061], ["O", 0.7757, 0.1122, 0.7883], ["O", 0.1693, 0.4887, 0.7455], ["O", 0.773, 0.7767, 0.7215], ["O", 0.0723, 0.2228, 0.7221], ["O", 0.8026, 0.6332, 0.6707], ["O", 0.8397, 0.7391, 0.7808], ["Pr", 0.3103, 0.4509, 0.7059], ["O", 0.2291, 0.0495, 0.7325], ["Ti", 0.2502, 0.4949, 0.7835], ["O", 0.3189, 0.1523, 0.957], ["O", 0.9794, 0.9586, 0.9626], ["O", 0.3223, 0.3112, 0.8327], ["Ti", 0.1877, 0.6855, 0.9332], ["Ti", 0.1725, 0.6896, 0.6888], ["O", 0.4581, 0.9286, 0.7829], ["Pr", 0.525, 0.8779, 0.7342], ["O", 0.2894, 0.3586, 0.9081], ["O", 0.1137, 0.3311, 0.7984], ["O", 0.7957, 0.1631, 0.9582], ["O", 0.0048, 0.5207, 0.9589], ["O", 0.1504, 0.3139, 0.6671], ["O", 0.6491, 0.0236, 0.9042], ["Ti", 0.808, 0.0339, 0.8756], ["Ti", 0.8356, 0.3402, 0.868], ["Pr", 0.6095, 0.1332, 0.8132], ["Pr", 0.6178, 0.6001, 0.7592], ["O", 0.0006, 0.0149, 0.6709], ["O", 0.0118, 0.6373, 0.7183], ["O", 0.1344, 0.8007, 0.7699], ["O", 0.6936, 0.8045, 0.9579], ["O", 0.0925, 0.7822, 0.8281], ["O", 0.3927, 0.5917, 0.8224], ["O", 0.934, 0.0436, 0.8466], ["Ti", 0.373, 0.1428, 0.7084], ["O", 0.357, 0.8406, 0.8376], ["O", 0.4991, 0.1578, 0.9122], ["Pr", 0.2539, 0.1894, 0.7782], ["O", 0.4583, 0.4951, 0.9564], ["O", 0.534, 0.1318, 0.7198], ["O", 0.7153, 0.5052, 0.7236], ["Ti", 0.3404, 0.0216, 0.9314], ["O", 0.6083, 0.896, 0.8325], ["Pr", 0.869, 0.584, 0.8107], ["Ti", 0.2523, 0.8665, 0.8053], ["O", 0.555, 0.0242, 0.6696], ["O", 0.5861, 0.784, 0.7771], ["O", 0.7895, 0.3495, 0.9092], ["O", 0.653, 0.3092, 0.7757], ["Ti", 0.6584, 0.6878, 0.6898], ["O", 0.2937, 0.6359, 0.9613], ["O", 0.2736, 0.6002, 0.9084], ["Ti", 0.6998, 0.1595, 0.691], ["O", 0.3392, 0.1723, 0.6709], ["O", 0.9541, 0.1661, 0.8965], ["O", 0.0214, 0.0405, 0.7736], ["O", 0.857, 0.1876, 0.6669], ["O", 0.2181, 0.0367, 0.9047], ["Ti", 0.8591, 0.5108, 0.9359], ["O", 0.2835, 0.6254, 0.6703], ["O", 0.8493, 0.7024, 0.855], ["O", 0.4498, 0.3086, 0.7297], ["Pr", 0.9958, 0.8647, 0.7395], ["O", 0.3226, 0.0519, 0.8061], ["Ti", 0.0015, 0.1658, 0.6856], ["Pr", 0.5156, 0.3753, 0.9181], ["O", 0.6752, 0.8272, 0.668], ["O", 0.0125, 0.4323, 0.8568], ["Pr", 0.1031, 0.1362, 0.9285], ["O", 0.2967, 0.8472, 0.9079], ["Pr", 0.9293, 0.2708, 0.7559], ["Ti", 0.6627, 0.1474, 0.932], ["O", 0.5036, 0.031, 0.9577], ["O", 0.6871, 0.3691, 0.9577], ["Pr", 0.0865, 0.8277, 0.8778], ["O", 0.8028, 0.3346, 0.7193], ["O", 0.9707, 0.5034, 0.7743], ["O", 0.5507, 0.536, 0.8735], ["O", 0.7071, 0.3383, 0.6699], ["Pr", 0.4569, 0.804, 0.88], ["Ti", 0.121, 0.6395, 0.7542], ["Ti", 0.636, 0.3191, 0.7372], ["O", 0.7373, 0.3756, 0.8417], ["Pr", 0.1076, 0.2895, 0.8515], ["O", 0.6874, 0.8299, 0.8814], ["Ti", 0.2986, 0.4821, 0.9377], ["Ti", 0.4727, 0.484, 0.8346], ["O", 0.77, 0.16, 0.8546], ["O", 0.9981, 0.5311, 0.6688], ["O", 0.6091, 0.5168, 0.8098], ["O", 0.7474, 0.0732, 0.7191], ["O", 0.5091, 0.6601, 0.7183], ["O", 0.74, 0.5896, 0.9165]]}, "definitions": "The barrier for holes is the channel's valence edge less the insulator's, and that for electrons is the insulator's conduction edge less the channel's. By our own rule, the glass's valence edge passes over one filled level for every 20 anions, which in oxides usually puts it 0.2 to 0.7 eV under the highest, and with nitrogen can put it further. Its conduction edge passes over up to as many empty levels that are spread over fewer than ten atoms.", "run_times": ["r²SCAN and HSE06 on the channel's crystal in our DFT code (4 atoms): 11 s on 16 vCPUs (Intel Xeon).", "melt, quench and vibrations of the glass with PET-MAD, 6 runs (98 atoms): 2,115 to 2,864 s each on 4 vCPUs (AMD EPYC).", "r²SCAN relaxation of the glass in our DFT code, 6 runs (98 atoms): 189 to 895 s each on 16 vCPUs (AMD EPYC).", "levels of the glass in our DFT code, once with HSE06 and twice with dielectric-dependent PBE0, 6 runs (98 atoms): 251 to 770 s each on 16 vCPUs (AMD EPYC, Intel Xeon).", "melt and quench of the insulator on the channel with PET-MAD, 10 runs (275 atoms): 1,199 to 3,864 s each on 16 vCPUs (AMD EPYC).", "r²SCAN relaxation of the stack in our DFT code, 10 runs (365 atoms): 576 to 1,372 s each on 16 vCPUs (AMD EPYC, Intel Xeon)."]}